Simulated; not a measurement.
{"formula": "Ag2Cu3F8", "space_group": "P-1", "property": "Bader charges", "method": {"name": "r²SCAN+U (U = 3 eV on Cu), with Bader's analysis of the density", "program": "our DFT code", "known_error": "In our tests on over 100 crystals, our DFT code's and VASP's mean charges of an element differed by 0.01 e in the median, and by about 0.3 e at most, in perchlorates, where our DFT code's match a calculation with all the electrons."}, "notes": ["A Bader charge is not an oxidation state: in a salt it's usually smaller, and in an alloy it also counts how the atoms share the space.", "Our own script averages the atoms' charges, and gives any maximum of the density on a bond between two like atoms of a non-metal or metalloid to those atoms.", "The remaining notes are on the crystal's structure and ground state.", "In our tests on five chlorides and bromides, the gap in r²SCAN with a U was up to 1.5 eV too narrow. We have tested no fluoride, whose gap may be several eV too narrow.", "r²SCAN+U can choose the wrong magnetic order, or give one to a crystal that really has none.", "Where Cu is beyond divalent, the gap and the moments can be false: r²SCAN with a U gave both to LaCuO₃, whose films are paramagnetic metals (Wang et al., arXiv:2504.07369, 2025).", "With a U, an order of the d orbitals can distort a crystal far more than it really does."], "caution": "The crystal's structure or ground state is in some doubt; see the notes after the results.", "values": {"mean_charges_e": {"Ag": 0.82, "Cu": 1.42, "F": -0.74}, "mean_basin_volumes_Å3": {"Ag": 20.8, "Cu": 9.1, "F": 13.5}}, "structure": {"cell": {"a": 5.441, "b": 6.174, "c": 6.23, "alpha": 116, "beta": 107.43, "gamma": 91.08}, "sites": [["Ag", "2i", 0.1681, 0.7138, 0.4326], ["Cu", "1a", 0, 0, 0], ["Cu", "2i", 0.4876, 0.7456, 0.0035], ["F", "2i", 0.1019, 0.6899, 0.8103], ["F", "2i", 0.1228, 0.1318, 0.8173], ["F", "2i", 0.4317, 0.0551, 0.2192], ["F", "2i", 0.4755, 0.5614, 0.2252]], "relaxed_in": "r²SCAN+U (U = 3 eV on Cu)", "starting_structure": "a calculated one from the Alexandria database"}, "ground_state": {"method": "r²SCAN+U", "program": "our DFT code", "energy_above_hull_meV_per_atom": 33, "magnetic_order": "ferromagnetic", "kind_of_order_is_decided_in_this_method": false}, "notes_on_the_results": {"notes": ["The remaining notes are on the crystal's structure and ground state.", "The crystal's relaxation began in space group C2/m with 13 atoms in the primitive cell, and didn't keep that symmetry.", "The magnetic order is undecided, since the lowest states are too close to rank with confidence.", "The gap depends on the order: in r²SCAN+U and on the same k-points, another state, with opposed spins and no net moment, has a gap that is 0.12 eV wider."]}, "run_times": {"this_property": ["Our DFT code, r²SCAN+U single point with Bader charges (26 atoms, 120 k-points, spin-polarised): 1.7 min on 16 vCPUs (AMD EPYC)."]}}